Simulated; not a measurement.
{"conductor": "TiSi2 (C54)", "space_group": "Fddd (70)", "shape": "a free-standing (001) film", "atoms_in_the_bare_cut's_repeat": "Ti3Si6", "cover_on_the_upper_face": "F", "nominal_thickness_nm_at_r²SCAN's_lattice": 0.64, "series": ["The (001) films of TiSi2 (C54), with F on the upper face", "Covers on the 0.64 nm (001) film of TiSi2 (C54)"], "about": "The ballistic conductance counts the channels that are open along the current, with the atoms at rest. It's the most that this perfect periodic structure could pass, with ideal contacts, and isn't a resistivity: a real line conducts far less once it's longer than a mean free path, and roughness can scatter its surface's states most.", "method": "Plane-wave PAW DFT in VASP, in r²SCAN, PBEsol and RPBE, at 450 eV, with the datasets F, Si and Ti_pv, about 13 Å of vacuum and no dipole correction. The structure is r²SCAN's, and in PBEsol and RPBE it's scaled evenly to that method's own bulk volume, without being relaxed again. The self-consistent run, which gives the work function, has a Gaussian smearing of 0.06 eV, and k-points that span 60 Å or more. In its fixed potential we took the bands and their slopes at 240 k-points in r²SCAN. Our own script then continued each level linearly across its cell of that mesh, found the chemical potential at 300 K, and averaged the number of open channels over the electrons' energies. The bulk's values are calculated likewise, along the same direction. The nominal thickness is that of a layer that holds the conductor's atoms at the bulk's mean volume for an atom. The adsorption energy is over the bare film and half of a molecule of F2, at 0 K and with no zero-point energy, so a negative one binds. 1 fΩ m² is 10⁻¹⁵ Ω m², and one quantum is 77.5 µS.", "structure_found_by": "It's a flat cut through the crystal. It keeps r²SCAN's bulk lattice along its plane, in the shortest repeat. PBEsol relaxed all its atoms, both as cut and from a shaken start with no symmetry. The shaken one ended 0.009 eV lower, and r²SCAN then relaxed that. Longer repeats and other packings weren't searched, so it needn't be the lowest form, and a real film might reconstruct or break up. One F atom in each repeat was then set on the upper face at 6 places in turn, and the whole film was shaken and relaxed in PBEsol. Those ended up to 0.36 eV apart, and r²SCAN relaxed the lowest, in any symmetry that it nearly had and that cost it no energy. Other coverages, other orders and starts beneath the face weren't tried. The cover has one atom in each repeat of the bare film, or 5.1 per nm². It's perfectly ordered, so it changes the bands but scatters nothing. Its atoms lie 4.8 Å apart, in rows that are 4.1 Å apart and run at 0° to [1-10] and 60° to [100]. r²SCAN's relaxation has 0.1 eV of smearing, and k-points that span 40 Å or more. With those it also tried a start with parallel moments and one with mixed signs. The cell is 0.004 eV lower with moments, so it was relaxed again with them, and the other methods start from those. Each method's final run also started from larger moments, whose state is taken, with no further relaxation, if it's over 3 meV lower. Another magnetic order may be lower still.", "tests": "Our sums gave free electrons' exact conductance within 1% in one, two and three dimensions, but they can miscount at a node or a small gap, usually upwards, unless the mesh there is very fine. Several metals' bulk conductances are within about 1% of those that a second code, our DFT code, gave by another method, and CoSi's and CuAl2's within 3%. A finer mesh moved most tested bulks' by at most about 1%. In seven films, of Cu, Ru, Mo, NiAl, MoP, CoSi and NbAs, a cutoff of 600 eV, 5 Å more vacuum, denser k-points or a finer mesh for the bands moved r²SCAN's conductance by at most 1.1%, its excess energy by 0.4% and its work function by 0.03 eV (0.7%). ", "lab_check": "The conductance hasn't been checked against measurements. The work functions missed our check, on 24 clean faces of ten elements, in films of 1.5 nm or more, against Derry, Kern and Worth's recommended values (as arXiv:1902.07811 quotes them). On average r²SCAN's were 0.28 eV (5.9%) off, PBEsol's 0.20 eV (4.2%) and RPBE's 0.41 eV (8.7%), mostly too low, where our mark was 5%. Their changes between faces were 38 to 43% off, against a mark of 35%, though about 89% had the right sign.", "doubts": ["Some of these results are doubtful; see the notes after them."], "results": {"r²SCAN": {"ballistic_conductance_along": {"[1-10]": {"in_quanta_of_2e2_over_h_per_nm_of_width": 3.0, "per_area_of_the_cross_section_per_fOhm_m2": 0.363, "the_bulk's_per_fOhm_m2": 0.622, "over_the_bulk's": 0.584, "over_the_bare_film's": 0.732, "quanta_with_the_chemical_potential_shifted_by_eV": {"-0.2": 2.89, "-0.1": 2.51, "+0.1": 3.68, "+0.2": 4.52}, "percent_in_the_up_spin": 44, "conductivity_over_the_bulk's_if_all_states_had_one_lifetime": 0.254}, "[100]": {"in_quanta_of_2e2_over_h_per_nm_of_width": 3.42, "per_area_of_the_cross_section_per_fOhm_m2": 0.415, "the_bulk's_per_fOhm_m2": 0.669, "over_the_bulk's": 0.619, "over_the_bare_film's": 0.674, "quanta_with_the_chemical_potential_shifted_by_eV": {"-0.2": 2.92, "-0.1": 2.61, "+0.1": 4.09, "+0.2": 4.64}, "percent_in_the_up_spin": 52, "conductivity_over_the_bulk's_if_all_states_had_one_lifetime": 0.326}}, "density_of_states_at_the_chemical_potential_per_eV_and_atom_of_the_conductor": 0.476, "the_bulk's_density_of_states": 0.356, "mean_of_the_two_faces'_work_functions_eV": 4.93, "adsorption_energy_eV_per_atom": -4.6, "moments_in_the_atoms'_spheres_muB": {"least": -0.08, "most": 0.33, "sum": 0.29}}, "PBEsol": {"lengths_scaled_by": 0.9958, "ballistic_conductance_along": {"[1-10]": {"in_quanta_of_2e2_over_h_per_nm_of_width": 3.65, "per_area_of_the_cross_section_per_fOhm_m2": 0.444, "the_bulk's_per_fOhm_m2": 0.624, "over_the_bulk's": 0.711, "over_the_bare_film's": 0.872, "quanta_with_the_chemical_potential_shifted_by_eV": {"-0.2": 2.88, "-0.1": 3.09, "+0.1": 3.72, "+0.2": 4.51}, "conductivity_over_the_bulk's_if_all_states_had_one_lifetime": 0.292}, "[100]": {"in_quanta_of_2e2_over_h_per_nm_of_width": 3.96, "per_area_of_the_cross_section_per_fOhm_m2": 0.482, "the_bulk's_per_fOhm_m2": 0.672, "over_the_bulk's": 0.717, "over_the_bare_film's": 0.774, "quanta_with_the_chemical_potential_shifted_by_eV": {"-0.2": 2.91, "-0.1": 3.14, "+0.1": 4.11, "+0.2": 5.06}, "conductivity_over_the_bulk's_if_all_states_had_one_lifetime": 0.354}}, "density_of_states_at_the_chemical_potential_per_eV_and_atom_of_the_conductor": 0.703, "the_bulk's_density_of_states": 0.38, "mean_of_the_two_faces'_work_functions_eV": 4.92, "adsorption_energy_eV_per_atom": -4.38, "moments_in_the_atoms'_spheres_muB": "none"}, "RPBE": {"lengths_scaled_by": 1.0101, "ballistic_conductance_along": {"[1-10]": {"in_quanta_of_2e2_over_h_per_nm_of_width": 3.64, "per_area_of_the_cross_section_per_fOhm_m2": 0.436, "the_bulk's_per_fOhm_m2": 0.613, "over_the_bulk's": 0.712, "over_the_bare_film's": 0.826, "quanta_with_the_chemical_potential_shifted_by_eV": {"-0.2": 3.04, "-0.1": 3.15, "+0.1": 4.23, "+0.2": 4.7}, "conductivity_over_the_bulk's_if_all_states_had_one_lifetime": 0.287}, "[100]": {"in_quanta_of_2e2_over_h_per_nm_of_width": 3.67, "per_area_of_the_cross_section_per_fOhm_m2": 0.44, "the_bulk's_per_fOhm_m2": 0.661, "over_the_bulk's": 0.666, "over_the_bare_film's": 0.709, "quanta_with_the_chemical_potential_shifted_by_eV": {"-0.2": 3.08, "-0.1": 3.17, "+0.1": 4.4, "+0.2": 5.32}, "conductivity_over_the_bulk's_if_all_states_had_one_lifetime": 0.335}}, "density_of_states_at_the_chemical_potential_per_eV_and_atom_of_the_conductor": 0.725, "the_bulk's_density_of_states": 0.397, "mean_of_the_two_faces'_work_functions_eV": 4.81, "adsorption_energy_eV_per_atom": -4.2, "moments_in_the_atoms'_spheres_muB": "none"}}, "agreement_on_the_conductance_per_area": {"[1-10]": {"range_across_methods_as_percent_of_their_mean": 20, "it_is": "below the bulk's in every method"}, "[100]": {"range_across_methods_as_percent_of_their_mean": 15, "it_is": "below the bulk's in every method"}}, "inside_the_film": {"about": "In r²SCAN. The shares of the conductance along [1-10] weigh each state by its projections on the atoms' spheres, which favour d orbitals.", "layers": 3, "spacings_of_the_top_layers_in_the_bulk_and_here_A": [[2.131, 2.206], [2.131, 2.137]], "the_cover": {"atoms_per_nm2": 5.1, "height_over_the_conductor's_highest_atom_A": 1.79, "bonds_within_1.25_times_its_shortest_A": {"Ti": [1.79]}, "percent_of_the_conductance": 1.4}, "percent_of_the_conductance_by_layer_from_the_top": [["TiSi2", 27.2], ["TiSi2", 29.6], ["TiSi2", 41.8]]}, "structure_in_r²SCAN": {"repeat_A": [[4.7607, 0.0, 0.0], [-2.3597, 4.1347, 0.0]], "currents'_directions": {"[1-10]": [1.0, 0.0, 0.0], "[100]": [0.502, 0.865, 0.0]}, "atoms_A": [["Si", 2.518, -2.61, 7.348], ["Si", 7.282, -5.699, 7.348], ["Ti", 4.9, -4.155, 7.41], ["Si", 4.899, -5.558, 9.549], ["Si", 4.9, -2.751, 9.549], ["Ti", 2.519, -4.155, 9.419], ["Si", 6.044, -4.819, 11.608], ["Si", 3.755, -3.49, 11.608], ["Ti", 3.699, -6.222, 11.918], ["F", -1.02, 2.048, 13.709]], "their_moments_muB": [0.01, 0.01, 0.34, 0.0, 0.0, -0.07, 0.0, 0.0, 0.02, 0.0]}, "notes_on_the_results": {"doubts": ["It has moments in r²SCAN, unlike the bulk in these runs. r²SCAN tends to overestimate a metal's moments, so they may be too large or spurious.", "The methods differ by over half on the largest moment, which is part of their spread."]}, "run_times": ["r²SCAN relaxation of a bulk crystal, in VASP, 2 runs (6 atoms): 101 to 345 s each on 16 vCPUs (AMD EPYC).", "r²SCAN bands of a bulk crystal, in VASP (6 atoms): 865 s on 32 vCPUs (AMD EPYC).", "PBEsol relaxation of a bulk crystal, in VASP, 2 runs (6 atoms): 52 to 232 s each on 16 vCPUs (AMD EPYC).", "PBEsol bands of a bulk crystal, in VASP (6 atoms): 338 s on 32 vCPUs (Intel Xeon).", "RPBE relaxation of a bulk crystal, in VASP, 2 runs (6 atoms): 48 to 154 s each on 16 vCPUs (AMD EPYC).", "RPBE bands of a bulk crystal, in VASP (6 atoms): 447 s on 32 vCPUs (AMD EPYC).", "PBEsol relaxation of a film, in VASP, 9 runs (9 to 10 atoms): 105 to 1,036 s each on 16 vCPUs (AMD EPYC, Intel Xeon).", "r²SCAN relaxation of a film, in VASP, 3 runs (9 to 10 atoms): 1,116 to 1,674 s each on 16 vCPUs (AMD EPYC).", "r²SCAN single point of a film, in VASP, 6 runs (9 to 10 atoms): 561 to 1,355 s each on 16 vCPUs (AMD EPYC, Intel Xeon).", "r²SCAN bands of a film, in VASP, 2 runs (9 to 10 atoms): 1,781 to 3,131 s each on 16 vCPUs (AMD EPYC, Intel Xeon).", "r²SCAN single point of a bulk crystal, in VASP (6 atoms): 268 s on 16 vCPUs (Intel Xeon).", "PBEsol bands of a film, in VASP, 2 runs (9 to 10 atoms): 698 to 1,533 s each on 16 vCPUs (AMD EPYC).", "PBEsol single point of a bulk crystal, in VASP (6 atoms): 182 s on 16 vCPUs (AMD EPYC).", "RPBE bands of a film, in VASP, 2 runs (9 to 10 atoms): 822 to 2,397 s each on 16 vCPUs (AMD EPYC, Intel Xeon).", "RPBE single point of a bulk crystal, in VASP (6 atoms): 209 s on 16 vCPUs (AMD EPYC).", "PBEsol relaxation of a film, in VASP, which ended unfinished, 3 runs (10 atoms): 1,751 to 1,867 s each on 16 vCPUs (AMD EPYC, Intel Xeon).", "r²SCAN relaxation of a film, in VASP, which ended unfinished (10 atoms): 2,287 s on 16 vCPUs (AMD EPYC).", "r²SCAN relaxation of a molecule, in VASP, 2 runs (2 atoms): 22 to 31 s each on 16 vCPUs (AMD EPYC).", "r²SCAN single point of a molecule, in VASP (2 atoms): 42 s on 16 vCPUs (AMD EPYC).", "PBEsol single point of a film, in VASP, 2 runs (9 to 10 atoms): 601 to 707 s each on 16 vCPUs (Intel Xeon).", "PBEsol relaxation of a molecule, in VASP, 2 runs (2 atoms): 6 to 47 s each on 16 vCPUs (AMD EPYC).", "PBEsol single point of a molecule, in VASP (2 atoms): 12 s on 16 vCPUs (AMD EPYC).", "RPBE single point of a film, in VASP, 2 runs (9 to 10 atoms): 332 to 770 s each on 16 vCPUs (AMD EPYC).", "RPBE relaxation of a molecule, in VASP, 2 runs (2 atoms): 8 to 17 s each on 16 vCPUs (AMD EPYC).", "RPBE single point of a molecule, in VASP (2 atoms): 12 s on 16 vCPUs (AMD EPYC)."]}